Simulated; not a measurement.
{"formula": "Ge2IrTe2Se2", "space_group": "C2/m", "property": "Mössbauer parameters", "of": {"nucleus": "193Ir"}, "method": {"name": "r²SCAN+rVV10", "program": "our DFT code", "known_error": "These runs use's own PAW data, which differ from the ground state's."}, "notes": ["Spin–orbit coupling is left out, which can move the gradients at and beside Ir and Te. In our tests it moved some heavy elements' by next to nothing, and Bi's in Bi₂Se₃ by over half."], "structure": {"cell": {"a": 11.405, "b": 3.82, "c": 8.649, "beta": 116.01}, "sites": [["Ge", "4i", 0.2342, 0, 0.1939], ["Ir", "2a", 0, 0, 0], ["Te", "4i", 0.4676, 0, 0.1879], ["Se", "4i", 0.1863, 0, 0.6056]], "relaxed_in": "r²SCAN+rVV10", "starting_structure": "a calculated one from the Alexandria database"}, "values": {"sites": {"Ir": {"isomer_shift_mm_per_s": -0.28, "quadrupole_splitting_mm_per_s": 1.39, "Vzz_1e21_V_per_m2": 8.88, "asymmetry": 0.3, "Vzz_axis": "at 75° to its shortest bond (to Ge)"}}}, "ground_state": {"method": "r²SCAN+rVV10", "program": "our DFT code", "energy_above_hull_meV_per_atom": 99, "magnetic_order": "none"}, "repeats": [{"of": "a Mössbauer calculation", "report": ["Mössbauer parameters of ¹⁹³Ir, by VASP in r²SCAN+rVV10, for the crystal at rest and without moments. Every atom is held where it was in our DFT code's calculation of the quadrupole splitting.", "Ir: quadrupole splitting +1.17 mm/s, from Vzz = +7.19 at 80° to its shortest bond (to Ge) and η = 0.58.", "Vzz is in 10²¹ V/m², and the splitting is for Q = +751 mb.", "Spin–orbit coupling is left out, which can move the gradients at and beside Ir and Te.", "By ABINIT in r²SCAN, with every atom held where it was in our DFT code's calculation, the isomer shift of ¹⁹³Ir is −0.24 mm/s at Ir. ABINIT freezes the core electrons, so it has a straight-line calibration of its own, which misses 7 measured sites by 0.18 mm/s on average.", "ABINIT's shift is for our DFT code's structure, and comes from a line of its own, fitted to nearly the same measured crystals. It leaves out the dispersion correction. The number of sites follows from the structure, which the repeat holds, so it isn't checked.", "In our repeats of about 150 crystals, VASP's gradients of over 10²¹ V/m² at Os to Hg differed in size from those of our DFT code by a median 19%, and were the larger four times in five."]}], "notes_on_the_results": {"notes": ["The parameters are for atoms at rest. Velocities are for the γ ray of 73 keV. The splitting has the sign of eQVzz, for the ground level's tabulated quadrupole moment Q of +751 mb (Stone, IAEA, INDC(NDS)-0833, 2021).", "By Löwdin's projections in our DFT code, Ir's d orbitals hold 8.12 electrons, and dxy + dx²−y² − (dxz + dyz)/2 − dz² is +0.08, with z along the axis of Vzz. These counts move charge from anions to cations, so they compare only between sites with like neighbours, and to about 0.03 electron. A positive imbalance makes Vzz more positive, but uneven p orbitals, which aren't counted, often outweigh it.", "The isomer shift is against Ir metal, from the density at the nucleus by a straight line that is fitted to the measured shifts of 7 sites. So few sites make the known error itself unsure, and five of them are complex ions, which we calculated in salts of our own choice."]}, "run_times": {"this_property": ["Our DFT code, r²SCAN+rVV10 single point with electric field gradients (7 atoms, 2,400 k-points): 33 s on 16 vCPUs (Intel Xeon).", "Our DFT code, r²SCAN+rVV10 single point with electric field gradients on a coarser k-mesh as a check (7 atoms, 1,152 k-points): 2.3 min on 4 vCPUs (Intel Xeon).", "Our DFT code, r²SCAN+rVV10 single point (7 atoms, 525 k-points): 13 s on 16 vCPUs (AMD EPYC).", "Together these used 21 vCPU-minutes."]}}